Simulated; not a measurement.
{"formula": "AgCrGeSe3", "space_group": "Cmcm", "property": "electric field gradients and quadrupole couplings", "method": {"name": "r²SCAN", "program": "dft", "known_error": "In our tests on 74 crystals, none a known magnet or with a U, 83 quadrupole couplings lay typically 10% from the measured ones, but small ones can be far off, and in four salts with nearly degenerate d orbitals Fe's Mössbauer splittings were mostly 1.6 to 3 times too large."}, "notes": ["The gradients are for atoms at rest. Vzz is the tensor's principal value of largest size. A coupling is the size of eQVzz/h, for the isotope's tabulated quadrupole moment Q (Stone, IAEA, INDC(NDS)-0833, 2021). A site's number counts its element's sites in the structure's order.", "The gradients are those of the magnetic state, whose order, uneven filling of the orbitals or slight distortion can give a site a gradient or an asymmetry that the structure's symmetry forbids. Where it makes a site's atoms differ, the largest is given. An NQR line leaves out the hyperfine field of that order, which would split it.", "The remaining notes are on the crystal's structure and ground state.", "r²SCAN can choose the wrong magnetic order, or give one to a crystal that really has none."], "caution": "The crystal's structure or ground state is in some doubt; see the notes after the results.", "values": {"sites": {"Ag": {"Vzz_1e21_V_per_m2": -14.7, "asymmetry": 0.04}, "Cr": {"Vzz_1e21_V_per_m2": 5.81, "asymmetry": 0.19, "Vzz_axis": "towards a neighbouring Se", "isotope": "53Cr", "quadrupole_coupling_size_MHz": 21.1, "highest_NQR_line_MHz": 10.6}, "Ge": {"Vzz_1e21_V_per_m2": -8.12, "asymmetry": 0.55, "isotope": "73Ge", "quadrupole_coupling_size_MHz": 38.5, "highest_NQR_line_MHz": 6.25}, "Se1": {"Vzz_1e21_V_per_m2": -7.5, "asymmetry": 0.35}, "Se2": {"Vzz_1e21_V_per_m2": 8.95, "asymmetry": 0.24}}}, "structure": {"cell": {"a": 3.688, "b": 14.066, "c": 10.163}, "sites": [["Ag", "4c", 0, 0.3165, 0.25], ["Cr", "4a", 0, 0, 0], ["Ge", "4c", 0, 0.666, 0.25], ["Se", "4c", 0, 0.0408, 0.25], ["Se", "8f", 0, 0.3772, 0.0157]], "relaxed_in": "r²SCAN", "starting_structure": "a calculated one from the Open Quantum Materials Database"}, "ground_state": {"method": "r²SCAN", "program": "dft", "energy_above_hull_meV_per_atom": 75, "magnetic_order": "antiferromagnetic"}, "notes_on_the_results": {"notes": ["By Löwdin's projections, Cr's d orbitals hold 4.72 electrons, and dxy + dx²−y² − (dxz + dyz)/2 − dz² is +0.14, with z along the axis of Vzz. These counts move charge from anions to cations, so they compare only between sites with like neighbours, and to about 0.03 electron. A positive imbalance makes Vzz more positive, but uneven p orbitals, which aren't counted, often outweigh it.", "The remaining notes are on the crystal's structure and ground state.", "Without a U, the gap in r²SCAN of a compound with moments on an open d shell can be several times too narrow."]}, "run_times": {"this_property": ["r²SCAN single point with electric field gradients (12 atoms, 160 k-points, spin-polarised): 34 s on 16 vCPUs (AMD EPYC).", "r²SCAN single point (12 atoms, 160 k-points, spin-polarised): 42 s on 16 vCPUs (AMD EPYC).", "Together these used 20 vCPU-minutes."]}}